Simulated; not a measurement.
{"formula": "RbKAuAs", "space_group": "Ama2", "property": "band gap", "method": {"name": "HSE06, without phonons or spin–orbit coupling, but for the values that name the coupling", "program": "dft", "known_error": "In our tests on 150 semiconductors to which it gave 1 to 4 eV, HSE06 missed the measured gap by 0.3 eV on average, and was up to about 1 eV too narrow in ionic ones."}, "notes": ["The change that spin–orbit coupling makes to the gap is from HSE06 made self-consistent with it.", "In our tests on 16 gaps under 4 eV, HSE06 with the coupling was 0.2 eV narrower than measured on average, and it can be 1 eV narrower in an ionic crystal."], "values": {"band_gap_eV": 1.6, "gap_type": "direct", "valence_top_at": "Γ", "conduction_bottom_at": "Γ", "least_direct_gap_eV": 1.6, "band_gap_with_spin_orbit_eV": 1.51, "least_direct_gap_with_spin_orbit_eV": 1.51}, "structure": {"cell": {"a": 6.271, "b": 7.652, "c": 10.105}, "sites": [["Rb", "4b", 0.25, 0.1518, 0], ["K", "4b", 0.25, 0.1527, 0.3421], ["Au", "4a", 0, 0, 0.6751], ["As", "4b", 0.25, 0.2545, 0.6686]], "relaxed_in": "r²SCAN+rVV10", "starting_structure": "a calculated one from the Open Quantum Materials Database"}, "ground_state": {"method": "r²SCAN+rVV10", "program": "dft", "energy_above_hull_meV_per_atom": 6, "band_gap_eV": 1.25, "band_gap_with_spin_orbit_eV": 1.16, "magnetic_order": "none"}, "run_times": {"this_property": ["HSE06 single point with band energies (8 atoms, 105 k-points, bands at 4 k-points): 36 s on 16 vCPUs (Intel Xeon).", "HSE06 single point (8 atoms, 3×3×3 k-mesh): 12 s on 16 vCPUs (Intel Xeon).", "HSE06+SOC single point (8 atoms, 3×3×3 k-mesh): 87 s on 16 vCPUs (Intel Xeon).", "Together these used 36 vCPU-minutes."]}}